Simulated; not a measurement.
{"formula": "Sr3P6O6N8", "space_group": "P-3", "property": "point defect", "of": {"defect": "interstitial O"}, "method": {"name": "DD-RSH-CAM supercell at one k-point, with the atoms held where r²SCAN left them after a search in PBEsol, and corrected for its size", "program": "VASP 6.6.1, with our DFT code for the band gap and the permittivities, and pydefect 0.10.1 for the correction"}, "notes": ["Charges from +2 to −2 were calculated, in a supercell of 69 atoms whose images lie 9.5 Å apart. There, at one mean-value k-point, away from Γ, VASP relaxed 18 defect structures with PBEsol, and then, with r²SCAN, the best at each charge that the defect held. A relaxation stops, often at its first step in the second functional, once it is predicted to gain under 4 meV more in the first or 8 meV in the second, and that gain is counted. One that runs out of steps may have up to 50 meV left. The size correction (after Kumagai and Oba) uses a static permittivity of 9.9 to 12.9 by axis.", "Each charge's spin was chosen at a k-point that splits degenerate levels, and in PBEsol unless another came close there, so a higher one may be the true one. Only its likeliest places were calculated, so a lower one may have been missed. Only the nearest neighbours are listed, so longer bonds may be left out.", "The remaining notes are on the crystal's structure and ground state.", "The gap in r²SCAN is typically 20 to 30% too narrow, by our tests."], "caution": "Some of these results are doubtful; see the notes after them.", "values": {"host_band_gap_eV": 7.37, "stable_charges": [2, 1, -2], "further_charges_may_be_stable": true, "transition_levels": [{"charges": "+2/+1", "above_valence_band_eV": 0.64, "below_conduction_band_eV": 6.73}, {"charges": "+1/-2", "above_valence_band_eV": 2.17, "below_conduction_band_eV": 5.2}]}, "structure": {"cell": {"a": 7.312, "c": 6.031}, "sites": [["Sr", "1a", 0, 0, 0], ["Sr", "2d", "1/3", "2/3", 0.1158], ["P", "6g", 0.176, 0.3982, 0.6104], ["O", "6g", 0.0739, 0.3641, 0.8387], ["N", "2d", "1/3", "2/3", 0.58], ["N", "6g", 0.0275, 0.3302, 0.3942]], "relaxed_in": "r²SCAN", "starting_structure": "a measured one from the Crystallography Open Database"}, "ground_state": {"method": "r²SCAN", "program": "our DFT code", "energy_above_hull_meV_per_atom": 0, "magnetic_order": "none"}, "notes_on_the_results": {"notes": ["VASP then ran DD-RSH-CAM on six of the defect's structures and on the perfect cell, with the atoms held. Those are the states that were stable in r²SCAN or might become so, and the hybrid hasn't tested any other charge. The valence-band top is the perfect cell's highest level, moved by r²SCAN's step from its k-point to the true top, and the gap of 7.4 eV is DD-RSH-CAM's by our DFT code. DD-RSH-CAM's share of exact exchange falls from 100% at short range to 29% at long range, which is the inverse of the crystal's electronic permittivity, and is half way between at 0.3 Å.", "As the Fermi level rises through the gap, the defect's charge goes from +2 to +1, then −2. (+2/+1) lies 0.64 eV above the valence-band top and 6.73 eV below the conduction-band bottom. (+1/−2) lies 2.17 eV above the valence-band top and 5.20 eV below the conduction-band bottom. It takes more than one electron at once (negative U), and there the charge 0 lies 0.68 eV higher and −1 lies 0.04 eV higher.", "Counting from the valence-band top, the study from r²SCAN's energies, in HSE06's gap of 6.0 eV, has (+2/+1) at 0.11 eV; (+1/−1) unsettled at 0.97 eV; (−1/−2) at 1.79 eV. That puts (+2/+1) 5.91 eV and (−1/−2) 4.22 eV below HSE06's conduction-band bottom. That study's energy at a charge of −1 isn't plain r²SCAN's, whose self-interaction tends to spread a carrier. The trapped hole's energy is taken from its orbital, as calculated in the same structure without that carrier.", "At a charge of −2, it has 1 P at 1.52 Å and 1 Sr at 2.34 Å, and one P atom has moved 0.9 Å towards it. At a charge of +1, with one unpaired electron and 91% of the atoms' spin on one O and one N, it has 1 N at 1.32 Å. At a charge of +2, it has 1 N at 1.23 Å, and one P atom has moved 0.8 Å away from it.", "At a charge of +2, DD-RSH-CAM leaves a force of 3.1 eV/Å, net of any in the perfect cell, on an atom, so that state might gain up to some tenths of an eV by relaxing. With self-interaction taken out, the study in r²SCAN traps a hole 1.79 eV from the valence-band top, at a charge of −1. Methods can differ by half an eV or more on such a carrier, even on one structure.", "In the study in r²SCAN, the last hole at a charge of +2 is bound hardly more deeply, if at all, than one that traps itself in the perfect crystal, which gains 0.29 eV with its self-interaction avoided. So it may belong or pass to the host, and that charge may not be stable. In our tests on nine oxides of Zn, Cd or main-group metals, DD-RSH-CAM's gap was always wider than the measured one, by 0.7 eV on average. So this gap may be too wide, and levels may lie nearer one edge or both than is given."], "on_the_method": {"known_error": "This sort of defect wasn't checked systematically, but donors' levels deeper than 0.1 eV were 0.4 eV from measured ones on average, and anion vacancies' 0.2 eV."}}, "run_times": {"this_property": ["Our DFT code, r²SCAN DFPT permittivity and Born charges with their ground state (23 atoms, 4×4×4 k-mesh, further k-points of its own for the field's response): 27 s on 16 vCPUs (AMD EPYC).", "Our DFT code, RPA@r²SCAN dielectric matrix at one q-point with its ground state (23 atoms, 3 k-points, 1,165 empty bands, 150 eV screening cutoff): 29 s on 16 vCPUs (AMD EPYC).", "Our DFT code, DD-RSH-CAM single point (23 atoms, 3×3×3 k-mesh): 40 s on 16 vCPUs (AMD EPYC).", "Our DFT code, DD-RSH-CAM's screened stand-in single point with band energies (23 atoms, 3×3×3 k-mesh, bands at 2 k-points): 73 s on 16 vCPUs (AMD EPYC).", "Our DFT code, r²SCAN single point (23 atoms, 4×4×4 k-mesh): 12 s on 4 vCPUs (AMD EPYC).", "Our DFT code, HSE06 single point with band energies (23 atoms, 3×3×3 k-mesh, bands at 2 k-points): 49 s on 16 vCPUs (AMD EPYC).", "Our DFT code, r²SCAN single point with band energies (23 atoms, 80 k-points, bands at 4 k-points): 10 s on 4 vCPUs (AMD EPYC).", "Our DFT code, r²SCAN DFPT Γ-point phonons, permittivity and Born charges with their ground state (23 atoms, 4×4×4 k-mesh, further k-points of its own for the field's response): 53 s on 16 vCPUs (AMD EPYC).", "pydefect, finite-size charge corrections, 29 runs: 2 to 5 s each on 4 vCPUs, summing to 83 s.", "Its runs, timed or not, include those on the perfect crystal, and the semilocal search for the defect's structures."]}}